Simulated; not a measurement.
{"formula": "Tb3Os", "space_group": "Pnma", "property": "Mössbauer parameters", "of": {"nucleus": "189Os"}, "method": {"name": "r²SCAN", "program": "our DFT code", "known_error": "These runs use's own PAW data, which differ from the ground state's."}, "notes": ["The parameters are for atoms at rest. Velocities are for the γ ray of 36.2 keV. The coupling is eQVzz, for the ground level's tabulated quadrupole moment Q of +860 mb (Stone, IAEA, INDC(NDS)-0833, 2021).", "The isomer shift is against a source of ¹⁸⁹Ir, from the density at the nucleus by a straight line that is fitted to the measured shifts of 5 sites. So few sites, none of them in an alloy, make the known error itself unsure, and three of them are complex ions, which we calculated in salts of our own choice. We haven't compared this nucleus's calculated couplings with measured ones. Any hyperfine field from the 4f moments of Tb is left out.", "Spin–orbit coupling is left out, which can move the gradients at and beside Os. In our tests it moved some heavy elements' by next to nothing, and Bi's in Bi₂Se₃ by over half.", "The remaining notes are on the crystal's structure and ground state.", "Tb is calculated as trivalent, with its 4f electrons held in the core, so their moment and levels are left out. Its PAW file is pslibrary's, regenerated with an added f projector that was set by agreement with VASP.", "The ground state's values with spin–orbit coupling are our DFT code's without it, plus the changes that VASP finds in r²SCAN, since our DFT code can't add it with our PAW files that hold 4f electrons in the core."], "structure": {"cell": {"a": 7.369, "b": 9.093, "c": 6.367}, "sites": [["Tb", "4c", 0.043, 0.25, 0.1301], ["Tb", "8d", 0.1738, 0.0641, 0.67], ["Os", "4c", 0.3851, 0.25, 0.9635]], "relaxed_in": "r²SCAN", "starting_structure": "a calculated one from the Materials Project"}, "values": {"sites": {"Os": {"isomer_shift_mm_per_s": -2.37, "quadrupole_coupling_mm_per_s": 10.13, "Vzz_1e21_V_per_m2": 14.2, "asymmetry": 0.02, "Vzz_axis": "at 16° to its shortest bond (to Tb)"}}}, "ground_state": {"method": "r²SCAN", "program": "our DFT code", "energy_above_hull_meV_per_atom": null, "magnetic_order_without_4f_moments": null}, "notes_on_the_results": {"notes": ["By Löwdin's projections in our DFT code, Os's d orbitals hold 7.29 electrons, and dxy + dx²−y² − (dxz + dyz)/2 − dz² is −0.02, with z along the axis of Vzz. These counts move charge from anions to cations, so they compare only between sites with like neighbours, and to about 0.03 electron. A positive imbalance makes Vzz more positive, but uneven p orbitals, which aren't counted, often outweigh it.", "The remaining notes are on the crystal's structure and ground state.", "We don't give the energy above the hull, which is in doubt."]}, "run_times": {"this_property": ["Our DFT code, r²SCAN single point with electric field gradients (16 atoms, 420 k-points): 4.3 min on 4 vCPUs (Intel Xeon).", "Our DFT code, r²SCAN single point with electric field gradients on a coarser k-mesh as a check (16 atoms, 200 k-points): 53 s on 4 vCPUs (Intel Xeon).", "Our DFT code, r²SCAN single point (16 atoms, 200 k-points): 19 s on 16 vCPUs (AMD EPYC).", "Together these used 26 vCPU-minutes."]}}